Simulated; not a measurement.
{"material": "Ccce AuSn₄(010) on P6/mmm NbB₂(11-20)", "family": "joints between two conductors", "design": {"substrate": "NbB2", "film": "AuSn4", "fit": 1}, "method": "One abrupt interface between two stoichiometric slabs in vacuum, at 0 K, with the film strained to the substrate. Indices are on the axes of each space group's standard setting. Each crystal was relaxed beforehand in r²SCAN+rVV10 in VASP. The learned potential PET-MAD ranked its faces and endings, and with D3 chose the arrangement, and but for magnetic metals and some other magnets set the film's thinning and inner displacements and each slab's far face, which DFT holds as they are. r²SCAN+rVV10 in our DFT code (PAW, 480 eV, dipole correction) relaxed up to 6 Å on each side of the interface, and the same atoms of each slab alone, for up to three pairs of endings. The values are those of the pair with the highest work of separation less the cost of its two cuts, which is the potential's less what the bare slabs gain in DFT.", "check_against_measurements": {"summary": "The works were compared with published values for 30 pairs. The 6 pairs of solid elements, whose values rest on estimated surface energies, were 0.27 J/m² off (root mean square), but the 24 of a metal on a carbide, nitride or boride, mostly measured as liquid drops and then raised by 28% (the median by which the solid metals' calculated surface energies exceed their liquids' measured surface tensions), were 1.3 J/m² too high on average, and their differences hardly beat predicting none (1.15 against 1.26 J/m²). The work functions of 41 faces, nearly all of elements, were 0.31 eV off, and 0.11 eV too low on average. Works between other compounds, and the distance, are unchecked. About a fifth of the library was added after this comparison: most of its magnets, ordered alloys and semimetals, every crystal of over 24 atoms, and those with Pr, Nd or a noble gas.", "properties": {"work of separation": {"bar": "missed, with an error in a change of 1.18 J/m², against a bar of 0.45 and 1.44 for predicting no change", "least_change_taken_as_resolved": "1.45 J/m²"}, "contact potential": {"bar": "missed, with an error in a change of 0.41 eV, against a bar of 0.30 and 0.82 for predicting no change", "least_change_taken_as_resolved": "0.45 eV"}}}, "warnings": ["Nothing tests how far the two crystals would react in time, or whether this interface could be grown. Other faces, endings or oxygen contents can give very different values."], "caution": "Some of these results are doubtful; see the notes after them.", "substrate": {"formula": "NbB2", "space_group": "P6/mmm", "lattice_lengths_A": [3.098, 3.098, 3.32], "face": "(11-20)", "cells_in_the_ending": 1, "outer_planes_before_relaxing": "NbB₂, NbB₂ at 1.5 Å", "on_the_relaxed_bare_face": "each element's outermost atom lies at a depth of 0.0 Å for B and 0.1 Å for Nb", "bare_work_function_eV": 4.8}, "film": {"formula": "AuSn4", "space_group": "Ccce", "lattice_lengths_A": [6.533, 11.803, 6.516], "face": "(010)", "cells_in_the_ending": 1, "outer_planes_before_relaxing": "Au, Sn₄ at 1.5 Å (the cut goes through a plane of Au₂, and leaves it partly filled, with Au)", "on_the_relaxed_bare_face": "each element's outermost atom lies at a depth of 0.0 Å for Au and 0.5 Å for Sn", "note": "The lattice lengths are the unstrained crystal's, and the bare levels the strained film's.", "bare_work_function_eV": 4.25}, "fit": "3 cells of AuSn₄(010) on 7 of NbB₂(11-20), with [001] along [1-101], in 124.7 Å² and 228 atoms; the film is strained by +1.1% and −3.4% in the plane and +1.8% along its normal", "values": {"work_of_separation_J_per_m2": 1.83, "shortest_distance_across_A": 2.22, "contact_potential_eV": -0.55}, "standard_errors": {}, "definitions": {"work_of_separation_J_per_m2": "The energy to part the interface into two relaxed slabs, with the film still strained.", "shortest_distance_across_A": "The shortest distance between an atom of the substrate and one of the film.", "contact_potential_eV": "The film's work function less the substrate's, on the bare faces that join."}, "search": ["the learned potential PET-MAD, with D3's dispersion, relaxed 32 placings, and has a work of separation of 1.97 J/m² for this one", "NbB₂ ends, before relaxing and in one cell of its face, in NbB₂, NbB₂ at 1.5 Å", "AuSn₄ ends, before relaxing and in one cell of its face, in Au, Sn₄ at 1.5 Å (the cut goes through a plane of Au₂, and leaves it partly filled, with Au)"], "other_endings": [], "bonding": "shortest distance across 2.22 Å (Au–B, the film's atom first); contacts within 1.17 times their covalent radii and 0.7 Å of both atoms' shortest: Au–B 2.4 per nm² at 2.22–2.28 Å, Sn–B 4.8 per nm² at 2.38–2.52 Å, Sn–Nb 10.4 per nm² at 2.83–3.15 Å, Au–Nb 0.8 per nm² at 2.96 Å", "structure": {"cell_A": [[3.32, 5.366, 0.0], [-16.598, 10.733, 0.0], [0.0, 0.0, 35.84]], "symbols": "Nb B B Nb B B Nb B B Nb B B Nb B B Nb B B Nb B B Nb B B Nb B B Nb B B Nb B B Nb B B Nb B B Nb B B Nb B B Nb B B Nb B B Nb B B Nb B B Nb B B Nb B B Nb B B Nb B B Nb B B Nb B B Nb B B Nb B B Nb B B Nb B B Nb B B Nb B B Nb B B Nb B B Nb B B Nb B B Nb B B Nb B B Nb B B Nb B B Nb B B Nb B B Nb B B Nb B B Nb B B Nb B B Nb B B Nb B B Nb B B Nb B B Nb B B Nb B B Nb B B Nb B B Nb B B Nb B B Nb B B Au Sn Sn Sn Sn Sn Sn Sn Sn Au Au Sn Sn Sn Sn Sn Sn Sn Sn Au Au Sn Sn Sn Sn Sn Sn Sn Sn Au Au Sn Sn Sn Sn Sn Sn Sn Sn Au Au Sn Sn Sn Sn Sn Sn Sn Sn Au Au Sn Sn Sn Sn Sn Sn Sn Sn Au", "substrate_atoms": 168, "positions_from_the_learned_potential_A": [[-13.28, 13.41, 6.7], [-11.62, 11.6, 6.64], [-14.94, 9.86, 6.64], [-13.28, 16.1, 8.14], [-11.62, 14.31, 8.16], [-11.62, 12.52, 8.16], [-13.28, 13.42, 9.72], [-11.62, 11.62, 9.72], [-14.94, 9.84, 9.72], [-13.28, 16.1, 11.26], [-11.62, 14.31, 11.26], [-11.62, 12.52, 11.26], [-13.27, 13.42, 12.82], [-11.62, 11.63, 12.81], [-14.94, 9.84, 12.8], [-0.0, 0.0, 14.34], [-11.61, 14.32, 14.33], [-11.61, 12.52, 14.35], [-13.26, 13.43, 15.87], [-11.62, 11.63, 15.92], [-14.93, 9.85, 15.87], [-13.3, 10.72, 17.39], [-11.61, 14.31, 17.37], [-11.65, 12.59, 17.43], [-9.96, 13.41, 6.7], [-8.3, 11.6, 6.64], [-11.62, 9.86, 6.64], [-13.28, 10.73, 8.14], [-11.62, 8.94, 8.16], [-8.3, 12.52, 8.16], [-9.96, 13.42, 9.72], [-8.3, 11.62, 9.72], [-11.62, 9.84, 9.72], [-13.28, 10.73, 11.26], [-11.62, 8.94, 11.26], [-8.3, 12.52, 11.26], [-9.95, 13.42, 12.82], [-8.3, 11.63, 12.81], [-11.62, 9.84, 12.8], [-13.27, 10.74, 14.34], [-11.62, 8.95, 14.35], [-8.3, 12.53, 14.35], [-9.96, 13.43, 15.9], [-8.3, 11.64, 15.9], [-11.62, 9.86, 15.9], [-9.95, 10.75, 17.38], [-11.6, 8.93, 17.4], [-8.31, 12.59, 17.39], [-6.64, 8.05, 6.7], [-4.98, 6.23, 6.64], [-4.98, 9.86, 6.64], [-6.64, 10.73, 8.14], [-4.98, 8.94, 8.16], [-4.98, 7.15, 8.16], [-6.64, 8.05, 9.72], [-4.98, 6.26, 9.72], [-4.98, 9.84, 9.72], [-6.64, 10.73, 11.26], [-4.98, 8.94, 11.26], [-4.98, 7.16, 11.26], [-6.64, 8.05, 12.82], [-4.98, 6.25, 12.81], [-4.98, 9.83, 12.81], [-6.64, 10.73, 14.35], [-4.99, 8.94, 14.36], [-4.98, 7.14, 14.35], [-6.65, 8.04, 15.9], [-4.99, 6.23, 15.9], [-4.99, 9.84, 15.92], [-6.65, 5.34, 17.42], [-5.01, 8.87, 17.4], [-5.0, 7.15, 17.38], [-9.96, 8.05, 6.7], [-8.3, 6.23, 6.64], [-8.3, 9.86, 6.64], [-9.96, 10.73, 8.14], [-8.3, 8.94, 8.16], [-8.3, 7.15, 8.16], [-9.96, 8.05, 9.72], [-8.3, 6.26, 9.72], [-8.3, 9.84, 9.72], [-9.96, 10.73, 11.26], [-8.3, 8.94, 11.26], [-8.3, 7.16, 11.26], [-9.96, 8.05, 12.82], [-8.3, 6.26, 12.81], [-8.3, 9.84, 12.81], [-9.96, 10.74, 14.35], [-8.3, 8.94, 14.34], [-8.3, 7.15, 14.35], [-9.96, 8.06, 15.9], [-8.31, 6.25, 15.91], [-8.3, 9.85, 15.89], [-6.66, 10.75, 17.38], [-8.3, 8.91, 17.37], [-8.31, 7.19, 17.39], [-3.32, 8.05, 6.7], [-1.66, 6.23, 6.64], [-4.98, 4.49, 6.64], [-6.64, 5.37, 8.14], [-4.98, 3.58, 8.16], [-1.66, 7.15, 8.16], [-3.32, 8.05, 9.72], [-1.66, 6.26, 9.72], [-4.98, 4.47, 9.72], [-6.64, 5.37, 11.26], [-4.98, 3.58, 11.26], [-1.66, 7.16, 11.26], [-3.32, 8.05, 12.83], [-1.66, 6.26, 12.81], [-4.98, 4.47, 12.81], [-6.65, 5.36, 14.36], [-4.99, 3.57, 14.36], [-1.66, 7.15, 14.36], [-3.33, 8.04, 15.92], [-1.66, 6.25, 15.92], [-4.99, 4.46, 15.92], [-3.31, 5.34, 17.41], [-5.0, 3.53, 17.42], [-1.66, 7.19, 17.41], [-0.0, 2.68, 6.7], [-14.94, 11.6, 6.64], [1.66, 4.49, 6.64], [0.0, 5.37, 8.14], [1.66, 3.58, 8.16], [-14.94, 12.52, 8.16], [0.0, 2.68, 9.72], [-14.94, 11.62, 9.72], [1.66, 4.47, 9.72], [-0.0, 5.37, 11.26], [1.66, 3.58, 11.26], [-14.94, 12.52, 11.26], [-0.0, 2.69, 12.82], [-14.94, 11.63, 12.8], [1.66, 4.48, 12.8], [0.0, 5.37, 14.36], [1.66, 3.58, 14.34], [-14.94, 12.53, 14.34], [0.0, 2.7, 15.9], [-14.92, 11.63, 15.88], [1.66, 4.48, 15.91], [-16.58, 10.73, 17.33], [1.7, 3.54, 17.41], [-14.93, 12.56, 17.36], [-3.32, 2.68, 6.7], [1.66, 6.23, 6.64], [-1.66, 4.49, 6.64], [-3.32, 5.37, 8.14], [-1.66, 3.58, 8.16], [-1.66, 1.79, 8.16], [-3.32, 2.68, 9.72], [1.66, 6.26, 9.72], [-1.66, 4.47, 9.72], [-3.32, 5.37, 11.26], [-1.66, 3.58, 11.26], [-1.66, 1.79, 11.26], [-3.32, 2.68, 12.83], [1.65, 6.26, 12.81], [-1.66, 4.47, 12.81], [-3.32, 5.36, 14.36], [-1.66, 3.58, 14.35], [-1.66, 1.79, 14.36], [-3.32, 2.69, 15.91], [1.66, 6.26, 15.92], [-1.66, 4.48, 15.9], [0.0, 5.35, 17.42], [-1.64, 3.56, 17.39], [-1.64, 1.84, 17.43], [-3.81, 4.79, 29.2], [-0.81, 0.83, 28.65], [-1.29, 5.16, 28.66], [-3.25, 2.27, 28.74], [1.15, 3.73, 28.73], [0.25, 0.95, 25.85], [-2.32, 5.07, 25.85], [0.24, 7.18, 25.85], [1.0, 4.21, 25.85], [-1.04, 3.0, 24.27], [-2.15, 7.48, 24.29], [-3.4, 3.42, 22.72], [1.33, 2.87, 22.66], [2.05, 6.13, 22.41], [-0.89, 5.46, 22.67], [-3.08, 3.46, 19.69], [-0.13, 3.87, 20.01], [-13.75, 14.64, 19.73], [-1.75, 6.47, 19.74], [-1.46, 1.2, 19.58], [-14.88, 11.94, 29.2], [-11.87, 7.99, 28.65], [-12.35, 12.32, 28.66], [-14.31, 9.42, 28.74], [-9.91, 10.88, 28.73], [-10.82, 8.11, 25.85], [-13.39, 12.22, 25.85], [-10.82, 14.33, 25.85], [-10.06, 11.36, 25.85], [-12.1, 10.16, 24.27], [-13.21, 14.63, 24.29], [-14.57, 10.45, 22.64], [-9.77, 9.82, 22.65], [-8.99, 13.05, 22.73], [-11.99, 12.42, 22.5], [-13.98, 9.18, 19.87], [-11.1, 9.69, 19.83], [-8.37, 12.19, 19.72], [-15.06, 11.95, 19.67], [-12.03, 12.21, 19.64], [-9.35, 8.36, 29.2], [-6.34, 4.41, 28.65], [-6.82, 8.74, 28.66], [-8.78, 5.85, 28.74], [-4.38, 7.3, 28.73], [-5.28, 4.53, 25.85], [-7.85, 8.64, 25.85], [-5.29, 10.75, 25.85], [-4.53, 7.79, 25.85], [-6.57, 6.58, 24.27], [-7.68, 11.06, 24.29], [-8.95, 6.89, 22.71], [-4.22, 6.31, 22.7], [-3.45, 9.52, 22.82], [-6.39, 9.02, 22.53], [-8.51, 6.54, 19.73], [-4.93, 6.57, 19.73], [-2.73, 9.26, 19.97], [-8.11, 9.35, 19.73], [-5.41, 9.22, 19.59]], "relaxed_positions_A": [[-13.28, 13.41, 6.7], [-11.62, 11.6, 6.64], [-14.94, 9.86, 6.64], [-13.28, 16.1, 8.14], [-11.62, 14.31, 8.16], [-11.62, 12.52, 8.16], [-13.28, 13.42, 9.72], [-11.62, 11.62, 9.72], [-14.94, 9.84, 9.72], [-13.28, 16.1, 11.26], [-11.62, 14.31, 11.26], [-11.62, 12.52, 11.26], [-13.28, 13.42, 12.82], [-11.61, 11.63, 12.82], [-14.94, 9.84, 12.81], [-0.0, 0.01, 14.35], [-11.61, 14.32, 14.35], [-11.61, 12.52, 14.37], [-13.26, 13.43, 15.87], [-11.62, 11.64, 15.96], [-14.93, 9.85, 15.9], [-13.29, 10.72, 17.44], [-11.63, 14.31, 17.4], [-11.64, 12.61, 17.45], [-9.96, 13.41, 6.7], [-8.3, 11.6, 6.64], [-11.62, 9.86, 6.64], [-13.28, 10.73, 8.14], [-11.62, 8.94, 8.16], [-8.3, 12.52, 8.16], [-9.96, 13.42, 9.72], [-8.3, 11.62, 9.72], [-11.62, 9.84, 9.72], [-13.28, 10.73, 11.26], [-11.62, 8.94, 11.26], [-8.3, 12.52, 11.26], [-9.96, 13.42, 12.83], [-8.29, 11.63, 12.82], [-11.62, 9.84, 12.82], [-13.27, 10.74, 14.36], [-11.62, 8.96, 14.37], [-8.3, 12.53, 14.37], [-9.96, 13.44, 15.91], [-8.3, 11.63, 15.94], [-11.62, 9.86, 15.94], [-9.96, 10.75, 17.44], [-11.61, 8.93, 17.43], [-8.32, 12.59, 17.43], [-6.64, 8.05, 6.7], [-4.98, 6.23, 6.64], [-4.98, 9.86, 6.64], [-6.64, 10.73, 8.14], [-4.98, 8.94, 8.16], [-4.98, 7.15, 8.16], [-6.64, 8.05, 9.72], [-4.98, 6.26, 9.72], [-4.98, 9.84, 9.72], [-6.64, 10.73, 11.26], [-4.98, 8.94, 11.26], [-4.98, 7.16, 11.26], [-6.64, 8.05, 12.83], [-4.98, 6.26, 12.82], [-4.99, 9.83, 12.82], [-6.64, 10.73, 14.37], [-4.98, 8.94, 14.37], [-4.98, 7.14, 14.37], [-6.65, 8.03, 15.91], [-4.99, 6.22, 15.93], [-4.98, 9.83, 15.95], [-6.64, 5.33, 17.48], [-5.0, 8.86, 17.41], [-4.99, 7.15, 17.4], [-9.96, 8.05, 6.7], [-8.3, 6.23, 6.64], [-8.3, 9.86, 6.64], [-9.96, 10.73, 8.14], [-8.3, 8.94, 8.16], [-8.3, 7.15, 8.16], [-9.96, 8.05, 9.72], [-8.3, 6.26, 9.72], [-8.3, 9.84, 9.72], [-9.96, 10.73, 11.26], [-8.3, 8.94, 11.26], [-8.3, 7.16, 11.26], [-9.96, 8.05, 12.83], [-8.3, 6.26, 12.82], [-8.3, 9.84, 12.82], [-9.96, 10.74, 14.37], [-8.3, 8.95, 14.37], [-8.3, 7.15, 14.37], [-9.96, 8.06, 15.92], [-8.3, 6.25, 15.94], [-8.3, 9.85, 15.94], [-6.65, 10.74, 17.43], [-8.29, 8.9, 17.42], [-8.31, 7.2, 17.42], [-3.32, 8.05, 6.7], [-1.66, 6.23, 6.64], [-4.98, 4.49, 6.64], [-6.64, 5.37, 8.14], [-4.98, 3.58, 8.16], [-1.66, 7.15, 8.16], [-3.32, 8.05, 9.72], [-1.66, 6.26, 9.72], [-4.98, 4.47, 9.72], [-6.64, 5.37, 11.26], [-4.98, 3.58, 11.26], [-1.66, 7.16, 11.26], [-3.32, 8.04, 12.83], [-1.66, 6.26, 12.82], [-4.98, 4.47, 12.82], [-6.65, 5.35, 14.37], [-4.98, 3.57, 14.37], [-1.66, 7.14, 14.37], [-3.33, 8.03, 15.91], [-1.66, 6.24, 15.96], [-4.99, 4.46, 15.95], [-3.32, 5.31, 17.45], [-5.0, 3.53, 17.45], [-1.65, 7.19, 17.43], [-0.0, 2.68, 6.7], [-14.94, 11.6, 6.64], [1.66, 4.49, 6.64], [0.0, 5.37, 8.14], [1.66, 3.58, 8.16], [-14.94, 12.52, 8.16], [0.0, 2.68, 9.72], [-14.94, 11.62, 9.72], [1.66, 4.47, 9.72], [0.0, 5.37, 11.26], [1.66, 3.58, 11.26], [-14.94, 12.52, 11.26], [-0.01, 2.68, 12.83], [-14.93, 11.63, 12.81], [1.65, 4.47, 12.81], [-0.01, 5.37, 14.37], [1.65, 3.59, 14.36], [-14.94, 12.52, 14.36], [-0.0, 2.7, 15.91], [-14.92, 11.63, 15.91], [1.66, 4.48, 15.93], [-16.59, 10.73, 17.35], [1.71, 3.54, 17.44], [-14.92, 12.57, 17.38], [-3.32, 2.68, 6.7], [1.66, 6.23, 6.64], [-1.66, 4.49, 6.64], [-3.32, 5.37, 8.14], [-1.66, 3.58, 8.16], [-1.66, 1.79, 8.16], [-3.32, 2.68, 9.72], [1.66, 6.26, 9.72], [-1.66, 4.47, 9.72], [-3.32, 5.37, 11.26], [-1.66, 3.58, 11.26], [-1.66, 1.79, 11.26], [-3.32, 2.68, 12.83], [1.66, 6.26, 12.82], [-1.66, 4.47, 12.82], [-3.32, 5.36, 14.36], [-1.66, 3.58, 14.37], [-1.66, 1.79, 14.38], [-3.32, 2.68, 15.91], [1.64, 6.26, 15.95], [-1.66, 4.47, 15.93], [-0.0, 5.33, 17.48], [-1.66, 3.55, 17.42], [-1.64, 1.84, 17.48], [-3.92, 4.79, 29.31], [-0.92, 0.83, 28.76], [-1.4, 5.16, 28.77], [-3.35, 2.27, 28.85], [1.04, 3.73, 28.84], [0.14, 0.95, 25.96], [-2.43, 5.07, 25.96], [0.13, 7.18, 25.96], [0.9, 4.21, 25.96], [-1.15, 3.0, 24.38], [-2.25, 7.48, 24.4], [-3.48, 3.38, 22.83], [1.22, 2.77, 22.84], [1.95, 6.1, 22.51], [-1.02, 5.47, 22.77], [-2.95, 3.49, 19.82], [0.02, 3.89, 20.19], [-13.64, 14.59, 19.71], [-1.74, 6.47, 19.77], [-1.41, 1.21, 19.65], [-14.99, 11.94, 29.31], [-11.98, 7.99, 28.76], [-12.46, 12.32, 28.77], [-14.42, 9.42, 28.85], [-10.02, 10.88, 28.84], [-10.92, 8.11, 25.96], [-13.49, 12.22, 25.96], [-10.93, 14.33, 25.96], [-10.17, 11.36, 25.96], [-12.21, 10.16, 24.38], [-13.32, 14.63, 24.4], [-14.6, 10.44, 22.82], [-9.86, 9.81, 22.78], [-9.01, 13.07, 22.84], [-11.98, 12.39, 22.53], [-13.87, 9.23, 20.11], [-10.96, 9.69, 19.96], [-8.39, 12.19, 19.77], [-15.03, 11.93, 19.69], [-11.91, 12.21, 19.65], [-9.46, 8.36, 29.31], [-6.45, 4.41, 28.76], [-6.93, 8.74, 28.77], [-8.89, 5.85, 28.85], [-4.49, 7.3, 28.84], [-5.39, 4.53, 25.96], [-7.96, 8.64, 25.96], [-5.4, 10.75, 25.96], [-4.64, 7.79, 25.96], [-6.68, 6.58, 24.38], [-7.79, 11.06, 24.4], [-9.06, 6.89, 22.81], [-4.31, 6.3, 22.8], [-3.6, 9.51, 22.95], [-6.51, 9.04, 22.71], [-8.51, 6.6, 19.79], [-4.98, 6.62, 19.76], [-2.6, 9.28, 20.2], [-7.91, 9.37, 19.87], [-5.21, 9.3, 19.58]], "largest_force_eV_per_A": 0.039}, "notes_on_the_results": {"warnings": ["The joined cell has rearranged, moving an atom of Sn in AuSn₄ by 2.4 Å, and another search could end elsewhere."]}, "run_times": ["structure search with the learned potential PET-MAD and D3 (228 atoms): 246 s on 16 vCPUs (Intel Xeon).", "r²SCAN+rVV10 relaxation of a slab in our DFT code, 3 runs (60 to 228 atoms): 117 to 2,575 s each on 16 vCPUs (AMD EPYC, Intel Xeon).", "r²SCAN+rVV10 single point of a slab in our DFT code (228 atoms): 300 s on 60 vCPUs (Intel Xeon).", "r²SCAN+rVV10 single point of a slab in our DFT code, 2 runs (60 to 168 atoms): 102 to 360 s each on 16 vCPUs (Intel Xeon)."]}